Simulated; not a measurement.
{"formula": "BiFeSbO6", "space_group": "P312", "property": "band gap", "method": {"name": "HSE06, without phonons or spin–orbit coupling", "program": "dft", "known_error": "In our tests HSE06 left no gap in two magnets that are measured to have one of about 1 eV or more."}, "notes": ["The calculation keeps the crystal's symmetry, so it could miss a gap that needs orbitals or charges to order, or atoms to pair.", "The remaining notes are on the crystal's structure and ground state.", "r²SCAN+U can choose the wrong magnetic order, or give one to a crystal that really has none."], "caution": "The crystal's structure or ground state is in some doubt; see the notes after the results.", "values": {"band_gap_eV": 0.0, "sizes_of_the_largest_moments_within_atomic_spheres_μB": {"Fe": 3.96}}, "structure": {"cell": {"a": 5.22, "c": 4.781}, "sites": [["Bi", "1a", 0, 0, 0], ["Fe", "1d", "1/3", "2/3", 0.5], ["Sb", "1f", "2/3", "1/3", 0.5], ["O", "6l", 0.3602, 0.0009, 0.2751]], "relaxed_in": "r²SCAN+U (U = 2.5 eV on Fe)", "starting_structure": "a calculated one, made by putting other elements into a structure from the Materials Project or the Crystallography Open Database and relaxing it with the learned potential PET-OMat"}, "ground_state": {"method": "r²SCAN+U", "program": "dft", "energy_above_hull_meV_per_atom": 62, "band_gap_eV": 0.0, "band_gap_with_spin_orbit_eV": 0.0, "magnetic_order": "ferromagnetic"}, "notes_on_the_results": {"notes": ["Neither spin has a gap at the Fermi level in HSE06.", "The remaining notes are on the crystal's structure and ground state.", "The crystal comes out as a metal with its U, which suits insulators: a U favours moments, and an order of charges or orbitals that would open a gap can be missed."]}, "run_times": {"this_property": ["HSE06 single point with band energies, 2 runs (9 atoms, 150 k-points, bands at 4 k-points, spin-polarised): 73 s to 1.7 min each on 16 vCPUs (AMD EPYC).", "PBEsol+U single point, 2 runs (9 atoms, 3×3×3 k-mesh, spin-polarised): 3 s each on 4 vCPUs.", "PBEsol+U search for the lowest filling of the orbitals (9 atoms, 3×3×3 k-mesh, spin-polarised, light settings): 2 s on 4 vCPUs (AMD EPYC 9R45).", "Together these used 47 vCPU-minutes."]}}